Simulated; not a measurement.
{"formula": "YTaRh2", "space_group": "P4/mmm", "property": "plasma frequency and Fermi velocity", "method": {"name": "r²SCAN", "program": "The DFT code and BoltzTraP2 26.3.1", "known_error": "In our tests on 28 metals, its plasma frequencies missed the measured ones by 13% in the median and were mostly too high, most of all in the magnets Fe and FeSn, at 1.7 and 2.6 times the measured."}, "notes": ["BoltzTraP2 interpolated the bands from 1650 irreducible k-points. The sums over the Fermi surface are at 300 K, without spin–orbit coupling. The plasma frequency is Drude's, unscreened. All electrons are taken to have one mean free path λ, which isn't calculated. Correlations that make electrons heavier are left out."], "structure": {"cell": {"a": 3.155, "c": 7.305}, "sites": [["Y", "1a", 0, 0, 0], ["Ta", "1b", 0, 0, 0.5], ["Rh", "2h", 0.5, 0.5, 0.2975]], "relaxed_in": "r²SCAN", "starting_structure": "a calculated one from the Alexandria database"}, "values": {"plasma_frequency_eV": 4.18, "rms_fermi_velocity_1e5_m_per_s": 3.98, "resistivity_times_mean_free_path_1e-16_ohm_m2": 12.8, "lowest_plasma_frequency_eV": 2.57, "highest_plasma_frequency_eV": 4.79, "resistivity_times_mean_free_path_along_best_axis_1e-16_ohm_m2": 10.1, "resistivity_times_mean_free_path_along_worst_axis_1e-16_ohm_m2": 27.2}, "ground_state": {"method": "r²SCAN", "program": "dft", "energy_above_hull_meV_per_atom": 88, "magnetic_order": "none"}, "notes_on_the_results": {"notes": ["The plasma frequency is 4.79 eV in the ab plane and 2.57 along c, with a root mean square of 4.18. On their own k-mesh, these sums have 0.77 states per eV and atom at the Fermi level.", "The resistivity times λ is 10.1 × 10⁻¹⁶ Ω m² in the ab plane and 27.2 along c, with a harmonic mean of 12.8."]}, "run_times": {"this_property": ["r²SCAN single point with band energies, 6 runs (4 atoms, 588 k-points): from 7 s (bands at 105 k-points) to 13 s (bands at 654 k-points) on 4 vCPUs (AMD EPYC), summing to 60 s.", "r²SCAN single point with band energies (4 atoms, 588 k-points, bands at 1,650 k-points): 8 s on 16 vCPUs (AMD EPYC).", "BoltzTraP2, band interpolation and Boltzmann transport, 4 runs (4 atoms, 5 bands): from 4 s (105 irreducible k-points) to 29 s (1,650 irreducible k-points) on 4 vCPUs (AMD EPYC), summing to 49 s.", "Together these used 9.4 vCPU-minutes."]}}